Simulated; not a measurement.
{"material": "amorphous Ge₂₁S₆₁Te₁₈", "nominal_atomic_percent": {"Ge": 21.0, "S": 61.0, "Te": 18.0}, "how_its_cells_were_made": "A learned potential (a NEP) cooled 6 melts of about 100 atoms (starting temperature 1200 K) at 0.7 K/ps, under 0.3 GPa, and another, PET-MAD, annealed them. VASP, in r²SCAN+rVV10 without spin, then relaxed each glass's atoms and volume at 0 K. The melts were cooled under a load, which was chosen to bring six trial glasses near their measured densities. So fast a quench leaves more disorder than a real glass has, and the composition may really crystallise or unmix.", "cell": "Number 3 of 6. One cell's values scatter about the glass's.", "atoms_in_the_cell": {"Ge": 21, "S": 61, "Te": 18}, "structure": {"method": "A learned potential's quench, last relaxed in r²SCAN+rVV10 by our DFT code.", "cubic_cell_side_angstrom": 14.287, "positions_angstrom": {"Ge": [[3.01, 8.59, 1.47], [7.27, 8.91, 13.44], [9.26, 13.55, 10.32], [0.1, 0.13, 7.59], [10.67, 14.24, 13.36], [4.6, 11.45, 0.3], [8.22, 1.74, 4.54], [12.72, 0.35, 10.64], [13.87, 9.11, 12.66], [13.45, 8.84, 9.44], [13.44, 9.18, 5.92], [11.6, 6.74, 7.42], [8.42, 6.35, 8.2], [12.77, 12.52, 5.26], [5.38, 10.17, 3.42], [2.43, 0.02, 13.59], [8.97, 0.68, 1.9], [2.6, 8.58, 4.85], [11.27, 0.57, 6.07], [8.13, 5.68, 12.91], [8.69, 2.88, 13.62]], "S": [[2.7, 7.18, 14.05], [5.58, 0.72, 6.82], [10.91, 4.62, 7.26], [6.8, 6.87, 9.64], [12.89, 1.74, 7.12], [13.73, 2.35, 10.51], [7.94, 13.99, 3.6], [1.47, 8.03, 3.03], [1.47, 5.68, 7.8], [8.37, 9.47, 0.93], [8.62, 5.51, 4.86], [7.5, 1.26, 0.3], [2.56, 10.68, 0.76], [13.59, 10.12, 0.26], [9.13, 4.76, 0.4], [3.9, 14.1, 9.82], [11.09, 7.43, 0.96], [5.5, 10.25, 12.91], [6.85, 10.26, 5.1], [12.87, 10.55, 4.22], [3.54, 10.58, 4.63], [12.59, 10.06, 7.77], [6.21, 11.09, 9.18], [12.12, 0.01, 4.05], [12.66, 13.61, 12.62], [9.94, 8.63, 4.11], [10.55, 13.58, 1.19], [6.32, 6.84, 13.43], [7.75, 11.72, 8.03], [1.83, 4.5, 9.41], [1.66, 9.49, 11.69], [0.52, 12.81, 6.1], [12.94, 6.7, 9.19], [13.82, 13.19, 9.36], [9.76, 6.89, 11.98], [11.23, 12.77, 6.84], [10.74, 2.15, 13.17], [12.5, 9.94, 11.08], [1.14, 0.19, 1.06], [10.69, 0.83, 9.76], [12.66, 7.13, 5.49], [1.36, 8.47, 9.94], [9.11, 12.94, 12.45], [9.4, 11.56, 9.25], [2.11, 4.77, 4.11], [5.81, 11.9, 2.1], [9.82, 8.04, 7.82], [4.55, 13.6, 13.86], [5.09, 8.3, 2.23], [13.59, 6.88, 12.64], [2.69, 1.92, 12.38], [9.69, 4.64, 8.93], [2.04, 1.23, 7.76], [7.57, 3.74, 11.89], [9.37, 1.65, 6.48], [1.35, 12.79, 12.34], [7.37, 0.26, 9.68], [1.27, 9.04, 6.56], [7.24, 5.8, 6.39], [9.63, 2.54, 2.97], [4.22, 7.2, 5.66]], "Te": [[3.52, 5.54, 10.82], [5.8, 2.72, 4.77], [2.51, 0.58, 3.24], [3.33, 5.02, 6.27], [8.67, 8.89, 11.22], [11.04, 9.87, 0.41], [1.01, 2.61, 4.24], [8.3, 7.16, 3.12], [5.44, 4.84, 8.96], [13.27, 6.64, 0.74], [2.78, 12.01, 10.59], [2.29, 5.01, 0.81], [4.6, 3.6, 0.6], [3.51, 14.13, 6.25], [6.05, 4.61, 2.68], [0.52, 2.91, 12.59], [5.8, 13.04, 10.78], [8.95, 10.82, 4.13]]}}, "density": {"method": "The volume that VASP's r²SCAN+rVV10 gave after the learned potential's quench.", "known_error": "It was about 4% under the measured density in 32 chalcogenide glasses and films.", "g_per_cm3": 3.29}, "thermal_conductivity": {"method": "Calculated by the harmonic theory of Allen and Feldman, in r²SCAN+rVV10 without spin, by our plane-wave PAW DFT code. That relaxed the cell's atoms again at its volume, to 0.003 eV/Å, and found its force constants by perturbation theory, at 300 eV and Γ. They were interpolated to 4×4×4 wavevectors, with the long-ranged forces of the Born charges. A mode's diffusivity sums its couplings to the others by the heat flux, and we gave that sum's delta function a Gaussian's standard deviation of 0.53 meV, which is four spacings of the lower half of the modes. The modes have Bose–Einstein statistics, and the structure is frozen at every temperature. Anharmonicity, the long free paths of sound waves, any electrons' heat and a film's interfaces are left out.", "known_error": "It usually reads low, and it failed its check on changes. For about 35 chalcogenide glasses and films at room temperature, it gave a median of about 0.75 of the measured value, and 0.6 to 1.15 for eight in ten. Most bulk selenides read about 0.7, as did Ge₂Sb₂Te₅, the best-measured film, while one laboratory's films and two Te-rich glasses mostly read high. It followed the changes among bulk Ge–Ga–Se glasses, but among like tellurides it did worse than assuming none. Other temperatures are unchecked, and many such glasses soften or crystallise below 600 K.", "cautions": ["Some of these results are doubtful; see the notes after them."], "at_300_k_w_per_m_k": 0.159, "along_x_y_and_z_at_300_k_w_per_m_k": [0.176, 0.122, 0.178], "by_temperature_w_per_m_k": {"100 K": 0.134, "150 K": 0.146, "200 K": 0.153, "250 K": 0.156, "300 K": 0.159, "400 K": 0.161, "500 K": 0.163, "600 K": 0.163}, "notes_on_the_results": {"cautions": ["In this cell, some interpolated modes away from Γ are imaginary, and are left out."]}}, "dielectric_response": {"method": "Perturbation theory in r²SCAN+rVV10 by our DFT code, on one shifted k-point, with the ions' part from the harmonic modes at Γ. One soft mode can dominate that part in a cell.", "known_error": "These weren't checked against measurements, and defect levels in a quenched cell's gap can inflate them. In 99 chalcogenide cells the electronic constant was a median 6% above that of a method in VASP, and the static one 9%.", "electronic_dielectric_constant": 6.04, "static_dielectric_constant": 10.0, "mean_born_charges_e": {"Ge": 2.64, "S": -1.18, "Te": 0.91}}, "run_times": ["r²SCAN+rVV10 relaxation, perturbation theory with a field and Allen–Feldman sums in our DFT code (100 atoms): 700 s on 16 vCPUs (AMD EPYC)."]}